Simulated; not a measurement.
{"formula": "Fe10O9F11", "space_group": "Pm", "property": "electric field gradients and quadrupole couplings", "method": {"name": "r²SCAN+U (U = 2.5 eV on Fe)", "program": "dft", "known_error": "In our tests on 74 crystals, none a known magnet or with a U, 83 quadrupole couplings lay typically 10% from the measured ones, but small ones can be far off, and in four salts with nearly degenerate d orbitals Fe's Mössbauer splittings were mostly 1.6 to 3 times too large."}, "notes": ["The gradients are for atoms at rest. Vzz is the tensor's principal value of largest size. A coupling is the size of eQVzz/h, for the isotope's tabulated quadrupole moment Q (Stone, IAEA, INDC(NDS)-0833, 2021). A site's number counts its element's sites in the structure's order.", "The gradients are those of the magnetic state, whose order, uneven filling of the orbitals or slight distortion can give a site a gradient or an asymmetry that the structure's symmetry forbids. Where it makes a site's atoms differ, the largest is given. An NQR line leaves out the hyperfine field of that order, which would split it.", "The remaining notes are on the crystal's structure and ground state.", "In our tests on five chlorides and bromides, the gap in r²SCAN with a U was up to 1.5 eV too narrow. We have tested no fluoride, whose gap may be several eV too narrow.", "r²SCAN+U can choose the wrong magnetic order, or give one to a crystal that really has none."], "caution": "Some of these results are doubtful; see the notes after them.", "structure": {"cell": {"a": 4.676, "b": 15.258, "c": 4.686, "beta": 91.66}, "sites": [["Fe", "1a", 0, 0, 0], ["Fe", "1b", 0.4441, 0.5, 0.493], ["Fe", "2c", 0.0352, 0.4016, 0.9948], ["Fe", "2c", 0.4537, 0.2985, 0.5113], ["Fe", "2c", 0.5043, 0.0927, 0.4966], ["Fe", "2c", 0.9591, 0.2073, 0.942], ["O", "1a", 0.301, 0, 0.2968], ["O", "1a", 0.701, 0, 0.6933], ["O", "1b", 0.1878, 0.5, 0.7972], ["O", "2c", 0.176, 0.3018, 0.7917], ["O", "2c", 0.299, 0.3987, 0.3008], ["O", "2c", 0.6695, 0.2015, 0.6667], ["F", "1b", 0.7963, 0.5, 0.1951], ["F", "2c", 0.1874, 0.1096, 0.7821], ["F", "2c", 0.2681, 0.201, 0.2768], ["F", "2c", 0.687, 0.4012, 0.699], ["F", "2c", 0.7824, 0.3029, 0.1828], ["F", "2c", 0.7839, 0.1115, 0.1801]], "relaxed_in": "r²SCAN+U (U = 2.5 eV on Fe)", "starting_structure": "a calculated one from the Materials Project"}, "values": {"sites": {"Fe1": {"Vzz_1e21_V_per_m2": 8.49, "asymmetry": 0.55}, "Fe2": {"Vzz_1e21_V_per_m2": 5.9, "asymmetry": 0.5}, "Fe3": {"Vzz_1e21_V_per_m2": 5.2, "asymmetry": 0.35}, "Fe4": {"Vzz_1e21_V_per_m2": 9.86, "asymmetry": 0.86}, "Fe5": {"Vzz_1e21_V_per_m2": -8.75, "asymmetry": 0.75}, "Fe6": {"Vzz_1e21_V_per_m2": 6.94, "asymmetry": 0.78}, "O1": {"Vzz_1e21_V_per_m2": -4.12, "asymmetry": 0.28, "Vzz_axis": "at 90° to its shortest bond (to Fe)", "isotope": "17O", "quadrupole_coupling_size_MHz": 2.55, "highest_NQR_line_MHz": 0.754}, "O2": {"Vzz_1e21_V_per_m2": -3.85, "asymmetry": 0.31, "Vzz_axis": "at 89° to its shortest bond (to Fe)", "isotope": "17O", "quadrupole_coupling_size_MHz": 2.39, "highest_NQR_line_MHz": 0.703}, "O3": {"Vzz_1e21_V_per_m2": -5.66, "asymmetry": 0.55, "Vzz_axis": "at 89° to its shortest bond (to Fe)", "isotope": "17O", "quadrupole_coupling_size_MHz": 3.5, "highest_NQR_line_MHz": 0.997}, "O4": {"Vzz_1e21_V_per_m2": -6.0, "asymmetry": 0.52, "Vzz_axis": "at 89° to its shortest bond (to Fe)", "isotope": "17O", "quadrupole_coupling_size_MHz": 3.71, "highest_NQR_line_MHz": 1.06}, "O5": {"Vzz_1e21_V_per_m2": -5.53, "asymmetry": 0.33, "Vzz_axis": "at 89° to its shortest bond (to Fe)", "isotope": "17O", "quadrupole_coupling_size_MHz": 3.42, "highest_NQR_line_MHz": 1.01}, "O6": {"Vzz_1e21_V_per_m2": -5.37, "asymmetry": 0.25, "Vzz_axis": "at 89° to its shortest bond (to Fe)", "isotope": "17O", "quadrupole_coupling_size_MHz": 3.33, "highest_NQR_line_MHz": 0.985}, "F1": {"Vzz_1e21_V_per_m2": -8.07, "asymmetry": 0.58}, "F2": {"Vzz_1e21_V_per_m2": -8.05, "asymmetry": 0.94}, "F3": {"Vzz_1e21_V_per_m2": -7.66, "asymmetry": 0.58}, "F4": {"Vzz_1e21_V_per_m2": -8.06, "asymmetry": 0.42}, "F5": {"Vzz_1e21_V_per_m2": -8.18, "asymmetry": 0.5}, "F6": {"Vzz_1e21_V_per_m2": -8.08, "asymmetry": 0.93}}}, "ground_state": {"method": "r²SCAN+U", "program": "dft", "energy_above_hull_meV_per_atom": 25, "magnetic_order": "ferrimagnetic"}, "notes_on_the_results": {"notes": ["By Löwdin's projections, O3's p orbital along the axis of Vzz holds 1.81 electrons, and the two across it 1.68 each on average; O4's p orbital along the axis of Vzz holds 1.81 electrons, and the two across it 1.68 each on average; O5's p orbital along the axis of Vzz holds 1.81 electrons, and the two across it 1.69 each on average. These counts move charge from anions to cations, so they compare only between sites with like neighbours, and to about 0.03 electron. In our tests an imbalance of under 0.2 electron followed the gradient poorly.", "Where the asymmetry is near 1, Vzz's sign and axis say little.", "The remaining notes are on the crystal's structure and ground state.", "The electrons with a U may settle in several states, and this is the lowest that a search found in this cell."]}, "run_times": {"this_property": ["r²SCAN+U single point with electric field gradients (30 atoms, 120 k-points, spin-polarised): 3.5 min on 16 vCPUs (Intel Xeon).", "r²SCAN+U single point (30 atoms, 120 k-points, spin-polarised): 92 s on 16 vCPUs (AMD EPYC).", "Together these used 81 vCPU-minutes."]}}